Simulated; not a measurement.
{"step": "Al(Me-amd)(C2H5)2* → Al(Me-amd)(C2H5)* + C2H5*", "abbreviations": {"Me-amd": "N,N'-dimethylacetamidinate, C4H9N2"}, "face": "Al₃Sc(111)", "about": "Part of a network of reactions for the thermal atomic layer deposition of Al3Sc on itself. The slab was cut from the crystal at rev-vdW-DF2's lattice (a = 4.094 Å), and is 7.3 Å thick, with its lowest 50% of atoms held and Al and Sc outermost. In rev-vdW-DF2 it had the lowest surface energy of 9 endings of 5 low-index faces that aren't polar, each in its smallest cell, at chemical potentials midway between those of the film's equilibria with its two neighbouring solids. In rev-vdW-DF2's tests of this slab with Cl, CO and an adatom, a finer k-mesh than the energies' moved an energy of adsorption by up to 0.03 eV (2.3%), a wider cell (where the site was the same) by 0.04 eV (2.8%), and more held layers by 0.11 eV (7.6%), where the percentages are of those energies' mean size.", "method": "Plane-wave PAW DFT in our DFT code. rev-vdW-DF2 made the structures and vibrations, from starts that learned potentials proposed, and r²SCAN+rVV10, optB88-vdW and RPBE are single points on those structures. optB88-vdW is close kin to rev-vdW-DF2, so their agreement shows little, and RPBE has no dispersion, so it binds large fragments too weakly. A star marks what is adsorbed. Each fragment is alone in its cell on a clean face, where a film that grows is crowded and rough. Energies are electronic, with no zero-point energy unless they say so. The slab is Al84Sc28, with its lowest 56 atoms held, in a cell of 2.03 nm² by 27.5 Å, with a dipole correction. Its k-mesh is 2×2 shifted for structures and 2×2 shifted for energies, which are extrapolated from a Gaussian smearing of 0.2 eV. Each energy had a search for lower electronic states. rev-vdW-DF2's also tested for a magnet, and the other methods have spin only where it found one. Wavenumbers are with the slab held still, so by the reduced mass the stretch of a bond to one of its atoms is too low, by up to about half where that atom is much the lighter. Reactants and products are each at their lowest found, and apart, from runs that aren't among those timed here. Free molecules and solids were relaxed in rev-vdW-DF2 too, in cells and meshes of their own, and each method has one cutoff for them and the slab. Atoms count as bonded within 1.22 times the sum of their covalent radii plus 0.1 Å, and hollows of different stacking aren't told apart.", "search": "The learned potential PET-MAD began 18 scans and 40 guesses with the bonds half made, and refined the lowest, which it also tried at 24 other places. Another learned potential climbed from 32 copies of the lowest tops. DFT tried 4 of the lowest paths, and a lower one may exist. Moves between sites and conformers are taken to be faster than the step. One calculator jumped between all these structures, which is the likely cause of any warning on its trajectory's energy.", "known_errors": ["Against 15 barriers of small molecules on Ru, Rh, Ir and NiAl, derived from measurements (three are those of functionals that match molecular beams, one of them RPBE), the mean absolute error was 0.41 eV (46% of the mean size) in rev-vdW-DF2, 0.50 (55%) in r²SCAN+rVV10, 0.35 (39%) in optB88-vdW and 0.16 (18%) in RPBE. On average rev-vdW-DF2 put the 7 from the gas 0.56 eV (77%) too low, the 5 splittings on the surface 0.29 eV (31%) too low and the 3 recombinations 0.28 eV (22%) too high. In rev-vdW-DF2, 29 differences between them of over 0.2 eV (0.87 on average) were 58% off, and 86% had the right sign. So rev-vdW-DF2 missed our pass mark (0.2 eV and 25%, with differences under 50% off and 85% right in sign). RPBE met it. Trends between faces are barely tested. No measured case had a halogen, a precursor or a large ligand, or was on Mo or a silicide.", "In all 26 whole reactions that were checked against tabulated enthalpies (of metal halides, carbonyls and RuO₄), all four methods put the way from the gaseous precursor to the film too far uphill, by a mean 1.6 to 1.9 eV a molecule (47% to 57% of the mean size). Their spread doesn't show this error, and how it's shared among the steps is unknown.", "A random 162 steps were searched again on PET-MAD alone, about three times as hard and from another seed. In rev-vdW-DF2 its top was over 0.1 eV lower (about 14% of a typical barrier) in 24, and that much higher in 11. Only 10 of the lower ones were converged saddles that lead to the products, and those were at most 0.5 eV lower.", "As a test of the program alone, VASP made r²SCAN+rVV10 single points on the same structures for 1099 steps of smaller fragments without spin. Its barriers differed from our DFT code's by a mean 0.004 eV (0.6% of their mean size), and by at most 0.03."], "outcome": "The top is a saddle that was converged on DFT's forces, with a negative curvature along its mode. DFT relaxations from its two sides gave the structures before and after it. Those could stop at 0.05 eV/Å, so either may be a shelf and no true minimum.", "top_above_the_reactants_eV": {"rev-vdW-DF2": 0.55, "r²SCAN+rVV10": 0.55, "optB88-vdW": 0.59, "RPBE": 0.58, "range": "0.04 eV, 7% of their mean size (0.04 eV without RPBE)"}, "top_above_the_free_molecule_eV": {"rev-vdW-DF2": -0.89, "r²SCAN+rVV10": -0.93, "optB88-vdW": -0.94, "RPBE": 1.05, "range": "1.99 eV, 209% of their mean size (0.05 eV without RPBE)", "signs": "differ, but only by RPBE's"}, "reaction_energy_eV": {"rev-vdW-DF2": -0.28, "r²SCAN+rVV10": -0.37, "optB88-vdW": -0.2, "RPBE": -0.44, "range": "0.24 eV, 74% of their mean size (0.17 eV without RPBE)", "signs": "agree"}, "rates": {"about": "By transition-state theory, at kT/h over the highest in free energy of the top and the two sides, with no tunnelling, diffusion or count of equivalent paths. Where two fragments meet, a constant is per site, and is to be multiplied by both coverages. The adsorbate's atoms vibrate harmonically on a rigid slab, with imaginary modes and those under 50 cm⁻¹ raised to that, which understates the entropy of what is loosely bound.", "°C": [200, 300, 400], "forward": {"rev-vdW-DF2_zero_point_change_to_the_top_eV": -0.02, "rev-vdW-DF2_prefactor_over_the_top_at_300_°C_per_s": "3.9e+12", "log10_rate_constant_per_s": {"rev-vdW-DF2": [6.9, 7.9, 8.6], "r²SCAN+rVV10": [6.9, 7.9, 8.6], "optB88-vdW": [6.5, 7.6, 8.3], "RPBE": [6.6, 7.7, 8.4], "range": [0.4, 0.3, 0.3], "range_without_RPBE": [0.4, 0.3, 0.3]}}, "backward": {"rev-vdW-DF2_zero_point_change_to_the_top_eV": 0.02, "rev-vdW-DF2_prefactor_over_the_top_at_300_°C_per_s": "5.8e+11", "log10_rate_constant_per_s": {"rev-vdW-DF2": [2.6, 4.2, 5.3], "r²SCAN+rVV10": [1.8, 3.5, 4.7], "optB88-vdW": [3.1, 4.6, 5.7], "RPBE": [0.6, 2.5, 3.9], "range": [2.5, 2.1, 1.8], "range_without_RPBE": [1.3, 1.1, 1.0]}}, "from_the_gas": {"about": "Of an ideal gas that is trapped at every collision, and then either leaves or takes this step, on 15 sites a nm².", "collisions_per_site_and_s_at_10_Pa": [6200.0, 5600.0, 5200.0], "log10_chance_per_collision": {"rev-vdW-DF2": [-0.1, -0.8, -1.8], "r²SCAN+rVV10": [0.0, -0.5, -1.4], "optB88-vdW": [0.0, -0.5, -1.4], "RPBE": [-19.9, -17.8, -16.3], "range": [19.9, 17.3, 14.9], "range_without_RPBE": [0.1, 0.3, 0.4]}}}, "in_rev-vdW-DF2": {"apart": {"Al(Me-amd)(C2H5)2*": "Al to 2 Al and 1 Sc; N to 1 Al; N to 1 Sc", "Al(Me-amd)(C2H5)*": "Al to 2 Al and 1 Sc; N to 1 Sc", "C2H5*": "C to 1 Al and 1 Sc; C to 1 Sc"}, "along_the_path": {"before": {"eV_against_the_top_on_the_structures_mesh": -0.56, "parting_Al1–C2_Å": 2.01, "bonded": "Al to 2 Al and 1 Sc; N to 1 Sc; N to 1 Al"}, "top": {"eV_against_the_top_on_the_structures_mesh": 0.0, "parting_Al1–C2_Å": 2.66, "bonded": "Al to 2 Al and 1 Sc; C to 1 Al; N to 1 Sc; N to 1 Al"}, "after": {"eV_against_the_top_on_the_structures_mesh": -0.64, "parting_Al1–C2_Å": 4.05, "bonded": "Al to 2 Al and 1 Sc; C to 1 Al and 1 Sc; C to 1 Sc; N to 1 Sc"}}, "at_the_top": {"bonds_to_the_slab_Å": {"Al1–Al(s)": [2.55, 2.81], "Al1–Sc(s)": [2.93], "C2–Al(s)": [2.16], "N20–Sc(s)": [2.5], "N26–Al(s)": [2.03]}, "own_bonds_Å": {"C2–C5": 1.53, "Al1–C9": 1.99, "C9–C12": 1.53, "Al1–N20": 2.0, "C16–N20": 1.48, "N20–C21": 1.37, "C21–C22": 1.5, "C21–N26": 1.33, "N26–C27": 1.47}, "bader_charge_e": -1.33, "bader_charges_e": {"Al1": 1.13, "C2": -0.64, "C5": -0.02, "C9": -0.64, "C12": 0.04, "C16": 0.29, "N20": -1.37, "C21": 0.97, "C22": 0.01, "N26": -1.34, "C27": 0.31}, "work_function_eV": {"clean": 4.43, "with_it": 3.56}, "d_band_centre_of_the_bonded_atoms_when_clean_eV": 1.96, "largest_move_of_a_slab_atom_Å": 0.29, "wavenumbers_cm-1": "102i 38 45 65 76 84 97 104 115 126 135 157 162 178 204 214 223 233 256 267 280 295 320 325 333 406 414 509 519 534 572 599 609 801 886 894 929 933 939 970 992 998 1016 1079 1088 1100 1115 1134 1146 1161 1210 1227 1313 1322 1351 1359 1365 1371 1392 1400 1408 1420 1426 1430 1431 1438 1443 1448 1456 1475 1509 2771 2841 2897 2902 2902 2910 2911 2926 2940 2948 2951 2960 2965 2967 2980 2985 3009 3014 3071", "structure_Å": "Al1 0.00 0.00 2.07; C2 -1.51 -2.17 2.37; H3 -0.91 -3.09 2.51; H4 -1.17 -1.50 3.19; C5 -2.99 -2.47 2.63; H6 -3.65 -1.64 2.34; H7 -3.30 -3.40 2.09; H8 -3.20 -2.70 3.69; C9 -0.59 0.90 3.73; H10 -0.01 1.84 3.78; H11 -0.27 0.30 4.61; C12 -2.09 1.21 3.83; H13 -2.42 1.84 2.99; H14 -2.34 1.75 4.76; H15 -2.71 0.30 3.81; C16 2.04 -1.89 3.07; H17 1.36 -2.62 2.62; H18 1.81 -1.81 4.14; H19 3.06 -2.29 2.95; N20 1.88 -0.60 2.36; C21 2.59 0.46 2.86; C22 3.45 0.27 4.08; H23 4.12 1.12 4.23; H24 4.05 -0.64 3.97; H25 2.83 0.15 4.98; N26 2.48 1.65 2.27; C27 2.89 2.84 3.03; H28 3.98 3.00 2.99; H29 2.40 3.71 2.57; H30 2.56 2.79 4.08; Sc(s) 1.73 -0.93 -0.11; Al(s) -0.46 1.05 -0.21; Al(s) -0.99 -1.93 0.28; Al(s) 2.24 1.96 0.28"}}, "notes": ["Whatever has over nine atoms other than H is in a wider cell than the rest. Each energy is taken against its own cell's clean slab.", "In RPBE the reactant lies above the free molecule at this structure, so that method's rates here mean little.", "No barrier was sought between the gas and its adsorbed state."], "run_times": ["a search for a fragment's poses with the learned potential PET-MAD (142 atoms): 1,772 s on 16 vCPUs (AMD EPYC).", "a search for a step's saddles with the learned potential PET-MAD (142 atoms): 2,289 s on 16 vCPUs (AMD EPYC).", "rev-vdW-DF2 search for a saddle and its ends in our DFT code, with the learned potential PET-MAD choosing the steps, 2 runs (142 atoms): 1,320 to 1,385 s each on 16 vCPUs (AMD EPYC).", "rev-vdW-DF2 relaxation of a slab in our DFT code (112 atoms): 53 s on 16 vCPUs (AMD EPYC).", "rev-vdW-DF2 single point on a slab in our DFT code, with a search for lower electronic states, 3 runs (112 to 142 atoms): 47 to 405 s each on 16 vCPUs (AMD EPYC).", "r²SCAN+rVV10 single point on a slab in our DFT code, with a search for lower electronic states, 2 runs (112 to 142 atoms): 153 to 178 s each on 16 vCPUs (AMD EPYC).", "optB88-vdW single point on a slab in our DFT code, with a search for lower electronic states, 2 runs (112 to 142 atoms): 37 to 55 s each on 16 vCPUs (AMD EPYC).", "RPBE single point on a slab in our DFT code, with a search for lower electronic states, 2 runs (112 to 142 atoms): 37 to 53 s each on 16 vCPUs (AMD EPYC).", "searches for saddles and their ends with a learned potential, and not DFT (142 atoms): 19 s on one shared H100.", "rev-vdW-DF2 force constants of an adsorbate by finite differences in our DFT code, 5 runs (142 atoms): 724 to 1,865 s each on 16 vCPUs (AMD EPYC)."]}